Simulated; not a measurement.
{"defect": "a dangling bond on Si, backed by two Si and one Ge", "passivant": "H", "place": "0.8 Å into the Si₀.₅Ge₀.₅ from interface 2, strained Si₀.₅Ge₀.₅(001) under SiO₂", "stack": "SiO₂ on strained Si₀.₅Ge₀.₅(001)", "series": ["one dangling bond's passivants (at H110, a dangling bond on Si, backed by two Si and one Ge) in a stack of SiO₂ on strained Si₀.₅Ge₀.₅(001), by the passivant", "H on the dangling bonds in a stack of SiO₂ on strained Si₀.₅Ge₀.₅(001)", "H, at the dangling bond that H110 leaves in a stack of SiO₂ on Si(001) (model 3), and in stacks of the same bonding, by the channel's share of Ge"], "model": "The clean cell has 208 atoms and is 10.9 × 10.9 Å in the plane. It repeats 18 Å of Si₀.₅Ge₀.₅ and 12 Å of amorphous SiO₂, with no vacuum. In the plane the Si₀.₅Ge₀.₅ has r²SCAN's lattice constant of Si (a = 5.444 Å). The alloy is ordered, but its atoms that bond to the film's anions are all Si, and so are those that bear H. Its band edges are those of a 16-atom cell, which in r²SCAN lay within 0.06 eV (about 10% of the gap) of the mean of six random 64-atom ones. The film is one small, fully bonded network of about 2.2 g/cm³, which stands in for the glass. The channel's atoms with one, two and three bonds to O number 2, 5 and 2 at interface 1, and 2, 5 and 0 at interface 2. The cell has the bonds of a model of SiO₂ on Si(001). That is one of 48 networks that were annealed by switching bonds under a model of springs, with six H atoms on chosen sorts of site. The learned potential PET-MAD relaxed the lowest, and r²SCAN chose among eight for a low energy, a clean gap, a small field in the channel and a usual density. The cell was aged until 47 anneals and pushes with PET-MAD proposed nothing that r²SCAN put 0.01 eV lower. r²SCAN then relaxed its atoms and its period. A real interface has many local structures, and this is only one. The disorder of so small a cell leaves a built-in field of about 0.5 V/nm in the film, in HSE06, which shifts its levels with depth.", "method": "Plane-wave PAW DFT in our DFT code, with waves that fade out about a cutoff of 510 eV and end at 561, the one k-point (¼, ¼, ¼) and 0.01 eV of Gaussian smearing. The meta-GGA r²SCAN and the screened hybrid HSE06 each relaxed all the atoms, at a fixed lattice. The learned potential PET-MAD, which knows no charge, relaxed 11 starts of the bare defect and 13 with the passivant, and proposed their forms. Rough neutral single points, and then the relaxed states' orbitals, suggested which charges could be stable with the Fermi level between about -1.6 and 2.5 eV on HSE06's scale below. No charge past ±4 was tried, nor past ±2 in a cell that differs from the clean one only by an O atom or an added H. r²SCAN relaxed the likeliest forms, and any that were built by rule, with the charge +1, 0 or −1 when bare and 0 with the passivant. In each charge that the passivated one held, it also relaxed any new form among the lowest two that another learned potential found from those forms and 32 or more distortions. HSE06 relaxed the lowest of them, and further starts. Each charge's lowest state was then solved again with a free spin and a search for lower electronic states. A charge counts only if it stays at the defect, and its periodic images are removed by this study's own solution of Komsa and Pasquarello's model for layered dielectrics. The single points are only of the charges that HSE06 holds. So small a cell can't show a shallow level. A layer's band edges are calculated apart, in the same functional on a k-mesh, and lined up by the potential at its inner atoms. They are the bulk material's, and lack a thin layer's confinement, though a monolayer's are those of the lone sheet. A crystal's have r²SCAN's shift from spin–orbit coupling, which nothing else has, and a glass's lie in the tails of its bands. No energy has vibrations or temperature.", "known_errors": "Against 10 measured activation energies of H₂'s reaction with dangling bonds and of the H's loss, with zero-point terms, HSE06 was 0.35 eV off on average (16% of their size). That missed our marks, but beat predicting no change between like cases. The others' mean misses were: HISS 0.36 eV (17%), r²SCAN 0.39 eV (18%). At the Si and Ge of a channel, its barriers counted from H₂ in the gas were on average 0.33 eV too low (21%), and its energies to free an H atom 0.48 eV too high (18%). Some of the measured barriers count from H₂ dissolved in the oxide, which could move that first error by 0.1 eV (6%) either way. Those are all in Si, SiGe, SiC or SiO₂, and no other material's, passivant's or step's energy was checked. r²SCAN's anharmonic X–H stretches were on average 2.6% from 12 measured ones, some of them on free surfaces. That failed our check, as it did no better between like cases than predicting no change. Against 10 measured levels of dangling bonds at Si and SiC under SiO₂, HSE06 was 0.58 eV off on average (28% of the gap). That failed our check, as it did no better between like cases than predicting no change. On Si its +1/0 levels were on average 0.31 eV too low (28%), and its 0/−1 levels 0.13 eV too high (12%). On SiC those of a C adatom over a second-layer C, which may not be the measured centre, were 2.01 eV too high (62%). Against 46 measured levels of main-group defects in bulk crystals, placed in the middle of such stacks' channels, HSE06 gave a value for 43, and was 0.13 eV off on average (7% of the gap). That missed our marks, but beat predicting no change between like cases. Against 24 measured levels of transition metals placed likewise, HSE06 was 0.18 eV off on average (13% of the gap). That passed our check. Against 9 measured levels in insulators, which are less surely assigned, HSE06 gave a value for 7, and was 0.54 eV off on average (8% of the insulator's calculated gap), mostly too low. That missed our marks, but beat predicting no change between like cases. Against 36 measured valence offsets at insulators, HSE06 was 0.73 eV off on average (36% of their size), mostly too low. That missed our marks, but beat predicting no change between like cases. HSE06's isotropic hyperfine couplings were a median of 22% from 9 measured ones. That missed our marks, but beat predicting no change between like cases. This stack's HSE06 barrier for electrons from Si₀.₅Ge₀.₅ into amorphous SiO₂, as a mean over its interfaces, is 0.70 eV (23%) under one laboratory's measurement. A 4×4 k-mesh moved r²SCAN's formation energies of seven defects by up to 0.03 eV (about 1%) in a stack on Si that is 12 Å wide, and a Si vacancy's by 0.18 eV (about 5%) in one of 11 Å. The search for forms had one round unless the method says two, and it can miss a lower one, above all in a glass. After one round, a harder search put some charge over 0.1 eV lower in r²SCAN in 18 of 70 random defects, by 0.55 eV on average (19% of those formation energies) and up to 1.3. After two, a third round did so in 8 of 50 others, by 0.47 eV on average (23% of those formation energies) and up to 1.0. A state with fewer than two unpaired electrons had our DFT code's light search for lower electronic states, and its standard one lowered none of 180 such states. In 139 defects, VASP's r²SCAN levels on the same structures differed by 0.02 eV on average (0.8% of the first layer's HSE06 gap). In 73 cases drawn at random, a wider search from another seed found a passivated form over 0.1 eV lower in r²SCAN for 21, by up to 3.44 eV (74% of its binding energy). In 69 cases, VASP's r²SCAN binding energy on the same structures differed by 0.03 eV on average (0.5%).", "notes": ["The passivated site is the clean stack's own, which was built round this H.", "In each charge the search preferred forms in which the passivant stays as a cap on that atom. One with other bonds can be lower.", "The lone interstitial: In HSE06's charge +1 it brings the new bonds Si55–H209 and Ge61–H209. In HSE06's charge −1 it brings the new bond Si55–H209.", "Bare: At a level outside the gap of Si₀.₅Ge₀.₅, one of the two charges would in time give its carrier to those bands. It stays at the defect here, since this thin cell's gap is wider or its own atoms hold it.", "With the passivant: No other charge was run, as no form had an orbital at the defect that could take one in that range. This cell can't show a shallow level."], "conventions": "Edges, levels and orbitals count from each functional's own valence edge of Si₀.₅Ge₀.₅, where that layer comes nearest to the bare defect, though a lone interstitial inside that layer counts from the edge at its own place. A built-in field makes that edge vary with depth, which moves any energy that changes the charge. A binding energy is what it takes to remove the passivant, and a reaction energy is negative where passivation gives energy off. An energy at an edge or at mid-gap has the Fermi level there in Si₀.₅Ge₀.₅, and each defect in its lowest held charge. Atoms keep their numbers in the clean stack, added ones follow those, and z runs across the layers. Each near atom is at its periodic image nearest the defect, so a bond may cross the cell's edge. An IAO charge is an atom's charge in our DFT code's intrinsic atomic orbitals.", "band_edges_eV": {"HSE06": {"Si₀.₅Ge₀.₅": {"valence": 0.0, "conduction": 0.74}, "amorphous SiO₂": {"valence": -4.68, "conduction": 2.8}}, "HISS": {"Si₀.₅Ge₀.₅": {"valence": 0.0, "conduction": 0.98}, "amorphous SiO₂": {"valence": -5.21, "conduction": 3.33}}, "TASK": {"Si₀.₅Ge₀.₅": {"valence": 0.0, "conduction": 0.72}, "amorphous SiO₂": {"valence": -4.43, "conduction": 4.07}}, "r²SCAN": {"Si₀.₅Ge₀.₅": {"valence": 0.0, "conduction": 0.42}, "amorphous SiO₂": {"valence": -4.05, "conduction": 2.32}}, "G₀W₀ from HSE06, in the bulk crystal, on HSE06's scale, with no like correction to the defect's levels": {"known_error": "G₀W₀'s edges aren't shown to be better than the hybrids'. It has no vertex terms or vibrations, its gap of Si is 1.41 eV, or 26% over the 1.12 measured at room temperature, and a start from r²SCAN made seven crystals' gaps 6 to 15% narrower.", "Si₀.₅Ge₀.₅": {"valence": -0.55, "conduction": 0.43}}}, "binding_energy_eV": {"against a free H atom": {"with both in charge 0": {"HSE06": 3.37, "HISS": 3.45, "r²SCAN": 3.4}, "at the valence edge": {"HSE06": 3.37, "HISS": 3.45, "r²SCAN": 3.4}, "at mid-gap": {"HSE06": 3.37, "HISS": 3.45, "r²SCAN": 3.39}, "at the conduction edge": {"HSE06": 3.05, "HISS": 3.18, "r²SCAN": 3.18}}, "against interstitial H, as found at one place 8.4 Å into the Si₀.₅Ge₀.₅": {"at the valence edge, where HSE06 gives that the charge +1": {"HSE06": 2.44, "r²SCAN": 2.55}, "at mid-gap, where HSE06 gives that the charge −1": {"HSE06": 2.53, "r²SCAN": 2.41}, "at the conduction edge, where HSE06 gives that the charge −1": {"HSE06": 1.84, "r²SCAN": 1.99}}}, "reaction_energy_at_mid-gap_eV": {"exchanging atoms with H₂ molecules": {"HSE06": -1.11, "HISS": -1.18, "r²SCAN": -1.05}}, "effect on the gap of Si₀.₅Ge₀.₅": {"bare, it has a deep level in the gap; with the passivant, it is neutral across the gap": ["HSE06", "HISS", "r²SCAN"]}, "lowest_held_charges_as_the_Fermi_level_rises_through_that_gap": {"bare": {"HSE06": ["0", "−1"], "HISS": ["0", "−1"], "TASK": ["0", "−1"], "r²SCAN": ["0", "−1"]}, "passivated": {"HSE06": ["0"], "HISS": ["0"], "r²SCAN": ["0"]}}, "charge_transition_levels_eV": {"bare": {"+1/0": {"HSE06": -0.44, "HISS": -0.41, "TASK": -0.66}, "0/−1": {"HSE06": 0.41, "HISS": 0.72, "TASK": 0.32, "r²SCAN": 0.2}}, "passivated": "No deep level was found."}, "agreement_of_the_functionals": {"spread_of_the_binding_energy_at_mid-gap": "0.08 eV, or 2% of HSE06's binding energy", "all_give_the_reaction_with_the_elements_one_sign": true, "all_give_one_effect_on_the_gap": true}, "bare_at_mid-gap_in_HSE06": [{"charge": "0", "net_spin_moment_mu_B": 1, "atoms": [{"atom": "Si7", "bonds_angstrom": {"Si16": 2.35, "Ge15": 2.381, "Si8": 2.4}, "bond_angles_degrees": [106.2, 108.3, 111.8], "iao_charge": 0.01, "iao_charge_in_the_clean_stack": 0.12}], "largest_move_of_a_host_atom_angstrom": {"within 5 Å": 0.1, "beyond": 0.06}, "hirshfeld_spins": {"Si7": 0.57}, "hyperfine_couplings_MHz": [{"atom": "Si7", "isotope": "Si-29", "isotropic": -310.5, "principal_values": [-448.6, -242.9, -239.9]}, {"atom": "Si23", "isotope": "Si-29", "isotropic": -38.9, "principal_values": [-44.3, -36.7, -35.7]}, {"atom": "Si8", "isotope": "Si-29", "isotropic": -22.0, "principal_values": [-33.9, -17.1, -15.1]}, {"atom": "Ge24", "isotope": "Ge-73", "isotropic": -19.0, "principal_values": [-21.0, -18.4, -17.7]}], "localised_orbitals": [{"eV": 0.74, "spin": "down", "filling": 0.0, "share_on_the_near_atoms": 0.71, "largest_shares": {"Si7": 0.38, "Si8": 0.07}}], "included_correction_for_periodic_images_eV": 0.0}], "passivated_in_HSE06": [{"charge": "0", "net_spin_moment_mu_B": 0, "atoms": [{"atom": "Si7", "bonds_angstrom": {"H110": 1.478, "Si16": 2.368, "Ge15": 2.388, "Si8": 2.402}, "bond_angles_degrees": [104.2, 105.9, 107.4, 110.4, 112.1, 116.4], "iao_charge": 0.12, "iao_charge_in_the_clean_stack": 0.12}, {"atom": "H110", "bonds_angstrom": {"Si7": 1.478}, "iao_charge": -0.07, "iao_charge_in_the_clean_stack": -0.07}], "distances_across_the_defect_angstrom": {"Si7–H110": 1.48}, "largest_move_of_a_host_atom_angstrom": {"within 5 Å": 0.0, "beyond": 0.0}, "included_correction_for_periodic_images_eV": 0.0, "near_atoms_angstrom": {"Si7": [0.15, 0.12, 0.71], "H110": [-0.15, -0.12, -0.71], "Si8": [1.78, 1.88, 0.69], "Ge15": [-1.74, 1.0, 1.89], "Si16": [0.95, -1.73, 1.95], "O175": [-2.15, -1.99, -0.38], "O186": [-0.29, -2.01, -2.25], "O185": [2.0, 2.36, -0.89], "Si128": [-1.88, -1.92, -1.98], "O146": [2.29, -1.35, -2.38], "O167": [-2.5, -0.54, -2.56], "Si116": [1.07, -2.19, -3.08], "O170": [-1.01, 2.79, -2.65], "O161": [-2.81, 2.84, -0.74], "Ge24": [2.35, -0.44, 3.37], "Si23": [-0.48, 2.33, 3.43], "Si14": [0.92, 3.59, 2.06], "Ge11": [3.67, 1.0, 1.91], "O159": [0.03, 0.99, -4.41]}}], "hydrogen's_vibrations_in_r²SCAN": {"charge": "0", "stretches_with_only_that_bond's_atoms_moving_per_cm": [{"bond": "Si7–H110", "length_angstrom": 1.48, "with_H": {"harmonic": 2243, "anharmonic_fundamental": 2180}, "with_D": {"harmonic": 1614, "anharmonic_fundamental": 1581}}], "harmonic_modes_of_its_H_with_all_other_atoms_held_per_cm": [564, 662, 2210], "their_zero_point_energy_eV": {"H": 0.213, "D": 0.151}}, "run_times": ["r²SCAN relaxation in our DFT code, 37 runs (207 to 209 atoms): 57 to 753 s each on 16 vCPUs (AMD EPYC, AMD EPYC 9755, Intel Xeon).", "search of the defect's forms with the learned potential PET-MAD, 4 runs (207 to 209 atoms): 177 to 212 s each on 16 vCPUs (AMD EPYC, Intel Xeon).", "r²SCAN single point with a search for lower states in our DFT code, 10 runs (207 to 209 atoms): 105 to 323 s each on 16 vCPUs (AMD EPYC, AMD EPYC 9755, AMD EPYC 9R45).", "r²SCAN rough single points on the proposed forms in our DFT code, 8 runs (207 to 209 atoms): 33 to 283 s each on 16 vCPUs (AMD EPYC, AMD EPYC 9R45, Intel Xeon, Intel Xeon 6975P-C).", "HSE06 relaxation in our DFT code, 6 runs (208 to 209 atoms): 279 to 1,694 s each on 16 vCPUs (AMD EPYC, AMD EPYC 9755, Intel Xeon).", "HSE06 single point with a search for lower states in our DFT code, 3 runs (207 to 208 atoms): 31 to 39 s each on one H200.", "HSE06 relaxation in our DFT code (207 atoms): 25 s on one H200.", "HSE06 relaxation in our DFT code, 3 runs (207 to 209 atoms): 15 to 22 s each on one H100.", "HSE06 single point with a search for lower states in our DFT code (207 atoms): 37 s on one H100.", "HISS single point with a search for lower states in our DFT code, 3 runs (207 to 208 atoms): 53 to 64 s each on one H100.", "HISS single point with a search for lower states in our DFT code (207 atoms): 49 s on one H200.", "TASK single point with a search for lower states in our DFT code, 4 runs (207 to 208 atoms): 99 to 520 s each on 16 vCPUs (AMD EPYC).", "relaxations with a learned potential, and not DFT, 7 runs (208 to 209 atoms): 4 to 10 s each on one shared H100.", "HSE06 single point with a search for lower states in our DFT code, 4 runs (208 to 209 atoms): 529 to 1,059 s each on 32 vCPUs (AMD EPYC, Intel Xeon).", "HISS single point with a search for lower states in our DFT code (208 atoms): 1,371 s on 32 vCPUs (Intel Xeon).", "r²SCAN displacements of hydrogen in our DFT code (208 atoms): 353 s on 16 vCPUs (AMD EPYC).", "r²SCAN relaxation in our DFT code, 2 runs (209 atoms): 12 to 13 s each on one H100.", "r²SCAN single point with a search for lower states in our DFT code (209 atoms): 14 s on one H100."]}